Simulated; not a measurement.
{"formula": "KLiBeF4", "space_group": "P6_3", "property": "Seebeck coefficient against doping and temperature", "of": {"carriers": "electrons"}, "method": {"name": "Boltzmann equation at a constant relaxation time, on r²SCAN's bands with spin–orbit coupling", "program": "The DFT code and BoltzTraP2 26.3.1", "known_error": "In our only tests with gaps over 1 eV in r²SCAN, on three oxides and TiCoSb, whose gaps reach 2.2 eV, it fell short of all 14 measured coefficients, typically by a third. Our checks add no k-points between the lines that a note describes, so a value can occasionally be off by several times what they show, above all where many bands cross near an edge, as in a supercell."}, "notes": ["Each mass is that of one parabolic band with as many electrons and the same conductivity or Seebeck coefficient.", "The values without an axis are for grains of all orientations side by side.", "While one sign of carrier conducts, the coefficient depends on how the relaxation time changes with energy, and not on its length. The second set of values has scattering in proportion to the density of states, which in doped crystals missed measurements by more, nearly always falling short, and sometimes had the wrong sign.", "The highest power factor is sought among the dopings of 10¹⁷ to 10²¹ per cm³ that give the coefficient the carriers' own sign, and leave the Fermi level within 0.5 eV of the gap.", "Doping only moves the Fermi level in the static crystal's bands, which is crude at 10²¹ per cm³. Phonon drag and polarons are left out, and whether the crystal can be so doped or so heated isn't calculated.", "The remaining notes are on the crystal's structure and ground state.", "The gap of a halide in r²SCAN is typically 25 to 35% too narrow, by our tests."], "values": {"net_doping_per_cm3": [1e+18, 1e+19, 1e+20, 1e+21], "seebeck_coefficient_microvolt_per_K": {"300 K": [-440, -247, -88, null], "600 K": [-530, -334, -152, null], "900 K": [-583, -386, -197, null]}, "seebeck_coefficient_with_scattering_by_density_of_states_microvolt_per_K": {"300 K": [-396, -206, -61, null], "600 K": [-484, -289, -114, null], "900 K": [-536, -339, -155, null]}, "seebeck_coefficient_by_axis_microvolt_per_K": {"a": {"300 K": [-440, -247, -88, null], "600 K": [-530, -334, -152, null], "900 K": [-583, -386, -197, null]}, "c": {"300 K": [-440, -247, -88, null], "600 K": [-530, -334, -152, null], "900 K": [-583, -386, -197, null]}}, "conductivity_over_relaxation_time_1e18_per_ohm_m_s": {"300 K": [0.042, 0.42, 4.1, null], "600 K": [0.041, 0.41, 4.1, null], "900 K": [0.041, 0.41, 4.0, null]}, "conductivity_over_relaxation_time_by_axis_1e18_per_ohm_m_s": {"a": {"300 K": [0.043, 0.43, 4.2, null], "600 K": [0.042, 0.42, 4.1, null], "900 K": [0.041, 0.41, 4.1, null]}, "c": {"300 K": [0.041, 0.41, 4.0, null], "600 K": [0.04, 0.4, 3.9, null], "900 K": [0.039, 0.39, 3.9, null]}}, "fermi_level_above_the_conduction_band_bottom_eV": {"300 K": [-0.07, 0.0, 0.11, null], "600 K": [-0.19, -0.06, 0.09, null], "900 K": [-0.33, -0.15, 0.06, 0.5]}, "conductivity_mass_in_electron_masses": {"300 K": [0.67, 0.67, 0.68, null], "600 K": [0.68, 0.68, 0.69, null], "900 K": [0.69, 0.69, 0.7, null]}, "seebeck_mass_in_electron_masses": {"300 K": [0.66, 0.66, 0.67, null], "600 K": [0.67, 0.67, 0.67, null], "900 K": [0.67, 0.67, 0.67, null]}, "highest_power_factor_over_relaxation_time_1e10_W_per_m_K2_s": {"300 K": 3.4, "600 K": 9.5, "900 K": null}, "doping_at_that_power_factor_per_cm3": {"300 K": 5e+19, "600 K": 1e+20, "900 K": null}, "seebeck_coefficient_at_that_power_factor_microvolt_per_K": {"300 K": -130, "600 K": -134, "900 K": null}, "gap_of_these_bands_eV": 7.8}, "structure": {"cell": {"a": 5.016, "c": 8.602}, "sites": [["K", "2a", 0, 0, 0], ["Li", "2b", "1/3", "2/3", 0.1949], ["Be", "2b", "1/3", "2/3", 0.8028], ["F", "2b", "1/3", "2/3", 0.9832], ["F", "6c", 0.0395, 0.6654, 0.7472]], "relaxed_in": "r²SCAN", "starting_structure": "a calculated one from the Materials Project"}, "ground_state": {"method": "r²SCAN", "program": "dft", "energy_above_hull_meV_per_atom": 0, "magnetic_order": "none"}, "notes_on_the_results": {"notes": ["The bands have a gap of 7.80 eV, against a gap of 7.81 eV without spin–orbit coupling.", "Within 0.3 eV of their bottom, the conduction bands have minima at Γ (one valley).", "The sums count the calculated bands' states within 1.2 eV of the band edges, with BoltzTraP2's limit on the Fermi function's argument (fd._FD_XMAX) set to 60. For the second set, our script finds the mean squared velocity at each energy in bins of 0.005 meV, on up to eight randomly shifted k-meshes.", "BoltzTraP2 interpolated the bands from 187 k-points that symmetry leaves distinct, and misses further points near the edges by about 1 meV. The crystal's lattice planes lie up to 8.6 Å apart, so each k-point near a band edge was put on a line of 20 across the zone, at right angles to those planes. As a check, the sums were repeated with lines of half as many, and with a Fourier series that is smoother from one line to the next, each time with other random shifts. That changes the given tables of Seebeck coefficients and conductivities by 4% or less, with a coefficient's size taken as at least 86 μV/K and at most 500. Any that it changes by over 5%, or doesn't give, is null, as is an axis's coefficient wherever its conductivity is. So is any mass or power factor that rests on one, or itself changes by over 10%, or whose best doping isn't settled.", "A Seebeck coefficient is also null where the Fermi level would lie over 0.5 eV beyond the gap, which wasn't calculated."]}, "run_times": {"this_property": ["r²SCAN+SOC single point with band energies, 2 runs (14 atoms, 75 k-points): 26 s (bands at 36 k-points) and 29 s (bands at 43 k-points) on 16 vCPUs (Intel Xeon).", "r²SCAN+SOC single point with band energies (14 atoms, 75 k-points, bands at 142 k-points): 2.3 min on 4 vCPUs (Intel Xeon).", "BoltzTraP2, band interpolation and Boltzmann transport, 3 runs (14 atoms, 32 bands): from 1.8 min (187 irreducible k-points) to 2.1 min (102 irreducible k-points) on 4 vCPUs (Intel Xeon), summing to 5.9 min.", "BoltzTraP2, band interpolation and search for valleys (14 atoms, 32 bands, 51 irreducible k-points): 2 s on 4 vCPUs (AMD EPYC).", "Together these used 48 vCPU-minutes."]}}